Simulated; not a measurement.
{"formula": "Sc2VMoO6", "space_group": "R3", "property": "magnetic ordering temperature, exchange couplings and magnons", "method": {"name": "r²SCAN+U (U = 1 eV on V and 2.7 eV on Mo) fit to collinear orders' energies, with a classical Monte Carlo", "program": "Our DFT code and UppASD 6.0.2", "known_error": "On oxides and fluorides with a U it was mostly too low, and came within a quarter of the measured ordering temperature for 7 of 9 in our first test but only 1 of 11 in a second, where it gave 0.1 to 2 times the measured one, and it was far too high for a ferromagnetic iodide."}, "notes": ["The couplings are from the energies of collinear orders, with the relaxed crystal held. 17 runs were made, in cells of up to 20 atoms. The k-meshes have 48 to 98 points.", "The magnons are from linear spin-wave theory without anisotropy.", "The Curie–Weiss temperature is much rougher than an ordering temperature, and can have the wrong sign where couplings compete.", "A coupling's neighbours are the number of such pairs that an atom of its first site has, on average.", "With a U the couplings and magnons may still be too strong. Classical spins order too low, which can hide that in the temperature.", "The remaining notes are on the crystal's structure and ground state.", "In r²SCAN+U, our DFT code puts Mo₂O₃, of which our lists have no measured sample, 0.2 eV per Mo below a mixture of Mo and MoO₂, with the metal at its fitted energy. VASP, whose U acts on other orbitals, puts it 0.1 eV above. So the energy of a reaction in which trivalent Mo changes its valence is unsure by a few tenths of an eV per Mo, which can bear on the energy above the hull.", "The gap in r²SCAN+U may be too narrow, but a U on Mo or W can also open a gap in a crystal that is really a metal.", "r²SCAN+U can choose the wrong magnetic order, or give one to a crystal that really has none."], "structure": {"cell": {"a": 5.271, "c": 14.189}, "sites": [["Sc", "3a", 0, 0, 0], ["Sc", "3a", 0, 0, 0.499], ["V", "3a", 0, 0, 0.7058], ["Mo", "3a", 0, 0, 0.2056], ["O", "9b", -0.002, 0.7056, 0.6094], ["O", "9b", 0.033, 0.3512, 0.7732]], "relaxed_in": "r²SCAN+U (U = 1 eV on V and 2.7 eV on Mo)", "starting_structure": "a calculated one from the Alexandria database"}, "values": {"neel_temperature_K": 95, "mean_field_temperature_K": 133, "curie_weiss_temperature_K": -42, "model_keeps_the_order": true, "magnon_bandwidth_meV": 43, "fastest_magnon_speed_km_per_s": 8.6, "slowest_magnon_speed_km_per_s": 6.9, "mean_spins_with_what_they_induce_μB": {"V": 2.0, "Mo": 3.0}, "chief_couplings": [{"pair": "V–Mo", "distance_Å": 3.85, "neighbours": 3, "spins": "opposed", "J_meV": -6.66}, {"pair": "V–Mo", "distance_Å": 3.85, "neighbours": 3, "spins": "parallel", "J_meV": 5.45}, {"pair": "V–Mo", "distance_Å": 6.53, "neighbours": 3, "spins": "opposed", "J_meV": -0.16}, {"pair": "V–Mo", "distance_Å": 6.53, "neighbours": 3, "spins": "parallel", "J_meV": 0.08}, {"pair": "V–V", "distance_Å": 5.27, "neighbours": 6, "spins": "parallel", "J_meV": -0.12}, {"pair": "V–V", "distance_Å": 5.62, "neighbours": 6, "spins": "opposed", "J_meV": 0.05}, {"pair": "Mo–Mo", "distance_Å": 5.27, "neighbours": 6, "spins": "parallel", "J_meV": -1.23}, {"pair": "Mo–Mo", "distance_Å": 7.71, "neighbours": 6, "spins": "opposed", "J_meV": -0.5}]}, "ground_state": {"method": "r²SCAN+U", "program": "our DFT code", "energy_above_hull_meV_per_atom": 32, "magnetic_order": "antiferromagnetic"}, "notes_on_the_results": {"notes": ["They are fitted to E = −Σ J e·e over pairs of unit vectors, so a positive J favours parallel spins. There are 10 couplings, out to 7.7 Å, which take in those of longer bonds. Of the couplings, 2 are too small to tell from none, and taken as none. The fit has no separate term for 2 bonds within that reach. The fit misses the energies by 0.05 meV per spin, where those energies span 37 meV per spin.", "All of one atom's couplings add up to: V +36.0, Mo +32.7 meV. In such a sum each counts as positive where it favours this order. In the model, parallel spins lie 22 meV per spin above this order, with the structure held.", "In the model this order is stable against every small turn, so no spiral, canting or other order lies lower.", "With the same couplings, quantum spins that all had one S would have mean-field and Curie–Weiss temperatures (S + 1)/S times as large as these classical ones. But the model's moments differ in size, and if the real spins do too, no such factor holds."]}, "run_times": {"this_property": ["Our DFT code, r²SCAN+U single point, 7 runs (spin-polarised): from 14 s (10 atoms, 98 k-points) to 27 s (20 atoms, 49 k-points) on 4 vCPUs (AMD EPYC), summing to 2.4 min.", "Our DFT code, r²SCAN+U single point, 10 runs (20 atoms, 48 k-points, spin-polarised): 19 to 29 s each on 16 vCPUs (AMD EPYC), summing to 3.9 min.", "UppASD, classical Heisenberg Monte Carlo temperature scan with the model's ground state and spin waves (4 spins and 48 couplings per cell, supercells of some thousands of spins): 15 s on 16 vCPUs (Intel Xeon).", "Together these used 76 vCPU-minutes."]}}